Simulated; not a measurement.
{"film": "amorphous In–Ga oxide (In:Ga = 2:1)", "defect": "one H in an oxygen vacancy", "method": "Plane-wave PAW DFT in VASP 6.6.1, with the potentials In_d, Ga_d_GW, Zn, O and H, at 450 eV, in a periodic amorphous cell of about 72 metal atoms, made self-consistent at the one k-point (¼, ¼, ¼). Each run begins with a rough one in PBEsol, which in a charged cell gives a BRMIX warning, as it starts from neutral atoms. Every run is a single point at a structure that r²SCAN relaxed in our DFT code, in a cell that a learned potential had quenched. A defect's structure is a minimum from a search about one site. It needn't be the lowest there, nor its charge the stable one. The cell has one defect for about 100 O, and a uniform background cancels any charge. Its O are matched to the perfect film's by the least movement, which also names any vacant site, and a distance from the defect is from the nearest of that site and its H. r²SCAN and LAK are meta-GGAs, and HSE06 is a screened hybrid. A quadrupole coupling, as NMR sees it, is C_Q = eQV_zz/h, where V_zz is the largest principal value in size of the electric field gradient at the nucleus, with the atoms at rest and no spin. η is that tensor's asymmetry, from 0 to 1, and near 1 the sign of C_Q means little. Q is 2.85783 for ²H, −25.58 for ¹⁷O, 772 for ¹¹⁵In, 107 for ⁷¹Ga and 122 for ⁶⁷Zn, in mb (Pyykkö, Mol. Phys. 116, 1328, 2018), the last good to 8%. The cores are frozen, so their polarisation is left out. The atoms described are any H, any hydroxyl's O, the nearest metal to any H on metal and, where electrons are trapped, the nearby metal or pair of metals whose spheres gain most s electrons in r²SCAN. Beside an H, those must also match the metals that hold the electrons in our DFT code. If that leaves no O or no metal, the most changed one is added, which is that within 4 Å whose 1s level the defect moves most, up or down. In, Ga and Zn count as bonded to O within 2.65, 2.35 and 2.5 Å, and to H within 2.45, 2.2 and 2.25, and H to O within 1.3.", "film's_making": "The film is modelled by 8 cubic, periodic and stoichiometric cells of 180 atoms, with no surface and no hydrogen of their own. A learned potential cooled each from a melt, at 10 K/ps from 1,900 to 700 K, at no pressure. r²SCAN relaxed the cells to zero pressure, though a cube keeps a shear stress of about 1 GPa, and aged them: it put a vacancy (neutral, and +2) or a proton at each O, or a hydride beside each metal atom, relaxed, undid that and relaxed again, and kept any form that was over 0.04 eV lower with no O–O or metal–metal bond. A wider search can still find lower ones. A sputtered or ALD film isn't made so, and its structure may differ.", "known_errors": "Against PySCF's r²SCAN with all electrons in 11 small molecules, the gradients at In, Ga and Zn were on average 10 to 12% too small with the usual potentials, and 2 to 4% with semicore ones, which free the next s and p shells. With either they were about 4% too small at O, and 3% too large at H. In four cells of amorphous InGaZnO₄, semicore potentials raised In's by 10%, Ga's by 9% and Zn's by 4%. No value here is corrected for that. In five defects' cells with the usual potentials, a cutoff of 600 eV or four k-points moved an element's in r²SCAN by under 1% on average. No larger cell was tried, and no second code has repeated a film.", "lab_check": "Against seven measured couplings of Zn, Ga and O in crystalline oxides and hydroxides, r²SCAN's median miss was 20%, which misses our bar of 15%, LAK's 20% and HSE06's 18%. r²SCAN's were 20 to 26% too small at three Ga, 43% at the one Zn, and up to 17% too large at three O. With semicore potentials, which we tried afterwards, its median miss was 18%. We found none at In or H, or in a film.", "series": "Quadrupole couplings: single H atoms in oxygen vacancies in amorphous In–Ga oxide (In:Ga = 2:1)", "cell": {"name": "cell 6, site 137", "atoms_with_no_defect": "In48 Ga24 O108", "side_Å": 13.28, "film's_density_g/cm³": 6.44}, "charge": "−1", "hydrogen_is": "H on metal", "metals_about_the_vacant_site_in_the_perfect_film": "In2Ga", "atoms_within_4_Å_of_the_defect_or_described_below,_by_their_numbers_in_this_cell,_xyz_in_Å": "the vacant site: -2.85 0.70 -3.09; H 179: 0.00 0.00 0.00; Ga 55: 0.19 -1.72 -0.01; In 14: -0.38 1.77 -0.10; In 22: -2.20 2.40 -3.05; In 6: -3.82 0.43 -1.38; In 39: -4.29 0.71 -4.80; In 47: -1.94 -1.41 -3.38; O 124: -0.33 -1.37 -1.87; O 138: -0.49 1.43 1.98; O 156: -0.63 0.04 -4.17; O 167: 1.97 -1.53 0.67; O 154: -1.03 -1.94 1.38; O 129: -3.44 -1.57 -1.95; O 136: -3.02 2.34 -5.13; O 91: -5.43 0.08 -3.10; O 152: -3.42 -1.20 -4.94; O 161: 2.31 0.73 -1.36; O 122: -2.42 1.96 -0.55; In 28: 0.92 0.12 -2.75; In 45: -2.03 -0.25 2.21; O 123: -0.17 2.06 -2.21; O 126: 1.29 2.98 0.43; O 149: 0.42 -3.46 -0.55; In 31: 3.29 -1.13 -0.93; In 29: 1.43 2.22 2.53; O 98: -3.68 -0.46 0.67; O 127: -5.56 1.30 -0.53; O 119: -3.98 3.91 -1.44; O 100: 2.19 -1.86 -2.61; In 12: -5.49 -2.16 -3.00; O 175: -1.74 4.47 -3.45", "about_this_form": ["In r²SCAN this form's highest filled level lies over the conduction edge or within 0.3 eV of it, so in a larger cell the band may take its electrons.", "Its H is bonded as at charge +1, and metals nearby trap the two further electrons. Except in Ga-rich films with no In, such forms nearly always lie over their site's form at +1 in HSE06, even with the Fermi level at the conduction edge."], "nuclei": [{"nucleus": "²H of atom 179", "is": "an H on metal", "neighbours_(and_how_many_O_each_metal_has)": "Ga at 1.73 Å (4 O), In at 1.82 Å (4 O); nearest O at 2.34 and 2.49 Å", "C_Q_MHz": {"r²SCAN": 0.095, "LAK": 0.098, "HSE06": 0.098}, "η": {"r²SCAN": 0.07, "LAK": 0.08, "HSE06": 0.07}}, {"nucleus": "¹⁷O of atom 149", "is": "the most changed O within 4 Å", "neighbours_(and_how_many_O_each_metal_has)": "Ga at 1.84 Å (4 O), Ga at 1.86 Å (5 O), In at 2.05 Å (6 O)", "from_the_defect_Å": 3.53, "in_the_perfect_film": "Ga at 1.82 Å (4 O), Ga at 1.94 Å (5 O), In at 2.06 Å (6 O)", "moved_from_there_Å": 0.26, "in_the_perfect_film_in_r²SCAN": {"C_Q_MHz": 4.95, "η": 0.4}, "C_Q_MHz": {"r²SCAN": 4.72, "LAK": 4.29, "HSE06": 4.98}, "η": {"r²SCAN": 0.43, "LAK": 0.47, "HSE06": 0.41}}, {"nucleus": "⁷¹Ga of atom 55", "is": "the nearest metal to an H on metal", "neighbours": "O at 1.84, 1.87, 1.92 and 1.97 Å; H at 1.73 Å; nearest metal In at 3.11 Å", "from_the_defect_Å": 1.73, "in_the_perfect_film": "O at 1.82, 1.84, 1.84 and 1.86 Å; nearest metal Ga at 3.24 Å", "moved_from_there_Å": 0.19, "in_the_perfect_film_in_r²SCAN": {"C_Q_MHz": 4.5, "η": 0.98}, "C_Q_MHz": {"r²SCAN": -10.5, "LAK": -10.6, "HSE06": -10.4}, "η": {"r²SCAN": 0.22, "LAK": 0.23, "HSE06": 0.23}}, {"nucleus": "¹¹⁵In of atom 22", "is": "a metal with a share of the trapped electrons", "neighbours": "O at 2.15, 2.22, 2.23 and 2.55 Å; nearest metal In at 3.05 Å", "from_the_defect_Å": 1.82, "in_the_perfect_film": "O at 2.08, 2.12, 2.18, 2.20, 2.42 and 2.44 Å; nearest metal In at 3.28 Å", "moved_from_there_Å": 0.28, "s_electrons_gained_in_r²SCAN": 0.16, "in_the_perfect_film_in_r²SCAN": {"C_Q_MHz": 281, "η": 0.91}, "C_Q_MHz": {"r²SCAN": 318, "LAK": 321, "HSE06": 335}, "η": {"r²SCAN": 0.63, "LAK": 0.7, "HSE06": 0.66}}], "other_atoms_within_4_Å": {"columns": "the atom (and its neighbours), its distance from the defect in Å, C_Q in MHz in the perfect film in r²SCAN, the same here in r²SCAN, LAK and HSE06, and η here in r²SCAN", "rows": ["In 14 (4 O and 1 H, was 5 O) 1.82 -203 -139 -136 -147 0.76", "In 6 (5 O, was 6 O) 1.98 249 -159 -152 -162 0.43", "In 39 (4 O, was 5 O) 2.23 231 241 235 250 0.27", "In 47 (5 O) 2.32 -205 195 193 205 0.73", "O 124 (In3Ga, was In2Ga) 2.34 3.58 -2.82 -2.63 -2.89 0.91", "O 138 (In3Ga) 2.49 0.97 0.97 -0.83 1.08 0.92", "O 156 (In3) 2.56 5.33 -2.99 -2.77 -3.14 0.83", "O 167 (In2Ga) 2.59 4.69 5.07 4.68 5.29 0.69", "O 154 (InGa2) 2.60 5.86 5.62 5.19 5.89 0.21", "O 129 (In4) 2.61 -2.81 3.24 2.93 3.38 0.36", "O 136 (In3) 2.62 4.30 4.69 4.17 4.99 0.63", "O 91 (In4) 2.65 3.64 -2.89 -2.59 -3.06 0.88", "O 152 (In3) 2.72 4.43 5.95 5.59 6.17 0.43", "O 161 (In3) 2.77 4.71 5.08 4.65 5.37 0.88", "O 122 (In3Ga) 2.87 2.36 3.91 3.71 4.10 0.17", "In 28 (6 O) 2.90 -368 -279 -279 -296 0.34", "In 45 (6 O) 3.01 -205 -238 -235 -251 0.67", "O 123 (In4) 3.03 1.96 1.78 1.63 1.85 0.75", "O 126 (In4) 3.28 3.31 2.77 2.61 2.89 0.90", "In 31 (6 O) 3.60 42 -44 -44 -47 0.15", "In 29 (6 O) 3.66 -210 173 170 -181 1.00", "O 98 (In4) 3.77 1.87 -2.17 -2.01 -2.31 0.63", "O 127 (In4) 3.77 1.89 1.50 1.50 1.50 0.78", "O 119 (In2Ga, was In3Ga) 3.78 2.16 4.39 4.22 4.59 0.26", "O 100 (In3Ga) 3.88 1.96 2.10 1.94 2.19 0.80", "In 12 (6 O) 3.89 -180 -176 -174 -187 0.49", "O 175 (In2Ga, was In2Ga2) 3.94 -2.77 2.78 2.67 2.87 0.85"]}, "run_times": ["r²SCAN ground state, with core levels and field gradients, in VASP, 2 runs (180 atoms): 545 to 605 s each on 16 vCPUs (Intel Xeon).", "LAK ground state, with core levels and field gradients, in VASP (180 atoms): 598 s on 16 vCPUs (Intel Xeon).", "HSE06 ground state, with core levels and field gradients, in VASP (180 atoms): 3,235 s on 16 vCPUs (AMD EPYC)."]}